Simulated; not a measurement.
{"formula": "CsBi3Se5", "space_group": "Pnma", "property": "the gap in a hybrid that is tuned to an exact condition in this crystal", "method": {"name": "an optimally tuned hybrid, starting from the crystal as relaxed in r²SCAN+rVV10", "program": "Our DFT code; Quantum ESPRESSO 7.5 and the patched development version 8.0dev_s227 for the tuning; Wannier90 4.0.3", "run_in": "an optimally tuned hybrid with r²SCAN's spin–orbit coupling", "in_general": "It is a PBE-based variant of Wing et al.'s hybrid (arXiv:2012.03278). Exact exchange has a share 1/ε∞ at long range. At short range it is tuned until removing an electron from a valence Wannier function costs its level's depth. Elements beyond Ni bring spin–orbit coupling. On 16 simple solids' measured cells, ours missed measured gaps by 0.13 eV on average, 0.4 at worst, allowing for omitted zero-point motion. Quantum ESPRESSO gives the energies, Wannier90 the function, pydefect the images' term and our DFT code the bands. Our own scripts find the share and the function's level and spread, and take spin–orbit coupling and off-mesh edges from a simpler hybrid.", "caveats": ["With r²SCAN's permittivity in place of a hybrid's, this version's gaps lay 0.1 eV under the published method's on average in 16 solids, and 0.3 eV under at most."]}, "notes": ["The crystal as relaxed in r²SCAN+rVV10 was calculated, with no atom moved, in a hybrid based on PBE whose share of exact exchange changes smoothly with the distance between electrons, from one value to another, and is half-way at 1.3 Å. That distance, set by a range parameter of 0.2 per bohr, is held fixed. Quantum ESPRESSO and Wannier90 tuned the share, and our DFT code gave the bands.", "The share at short range was tuned on a Wannier function of the topmost isolated valence bands (15 per formula unit), the one whose mean level was highest in a first trial. Its centre is at Se, and its spread is 2.84 Å².", "None of the solids behind this hybrid's stated error has an element beyond Ba, so its error here may be larger."], "caution": "Some of these results are doubtful; see the notes after them.", "structure": {"cell": {"a": 22.584, "b": 4.148, "c": 12.421}, "sites": [["Cs", "4c", 0.2124, 0.25, 0.0108], ["Bi", "4c", 0.0252, 0.25, 0.1369], ["Bi", "4c", 0.1237, 0.25, 0.6968], ["Bi", "4c", 0.4254, 0.25, 0.9078], ["Se", "4c", 0.0623, 0.25, 0.9151], ["Se", "4c", 0.1558, 0.25, 0.4733], ["Se", "4c", 0.3004, 0.25, 0.2541], ["Se", "4c", 0.387, 0.25, 0.695], ["Se", "4c", 0.4805, 0.25, 0.1392]], "relaxed_in": "r²SCAN+rVV10", "starting_structure": "a measured one from the Crystallography Open Database"}, "values": {"band_gap_by_the_optimally_tuned_hybrid_in_eV": 1.01, "excess_of_the_least_direct_gap_over_the_band_gap_by_the_optimally_tuned_hybrid_in_eV": null, "tuned_share_of_exact_exchange_at_short_range_in_%": 28.4, "spread_of_the_Wannier_function_that_it's_tuned_on_in_Å²": 2.84}, "notes_on_the_results": {"notes": ["At long range the share is 9.5%, the inverse of the electronic permittivity, which by perturbation theory in r²SCAN is 10.5, the mean of the principal values 6.4, 11.8 and 13.4. One share is a rough description of screening that differs so much by direction.", "In exact theory, taking an electron out of the highest filled level costs just that level's depth. A solid's bands are too spread out to show whether a hybrid obeys this, so it is asked of the function. In a cell of 108 atoms, with 0.08 eV added for the hole's periodic images, taking the electron out cost 0.08 eV more than the depth at a share of 24%, and 0.01 eV less than the depth at a share of 29%. A straight line through those gives the tuned share, 28.4%. An error of a tenth in the images' term would move that by 0.4 points.", "Band gap in the tuned hybrid, with r²SCAN's change from spin–orbit coupling: 1.01 eV. Without the coupling the band gap is 1.57 eV, indirect, from a point near k = (0, 0.17, 0.24) to the zone-boundary point k = (0, 0, 0.5). At their nearest, the two edges' k-points lie 0.30 Å⁻¹ apart. The least direct gap is 1.69 eV, at the zone-boundary point k = (0.5, 0, 0.5). Here k is in the reciprocal axes of the conventional cell.", "The hybrid's own run with the coupling didn't finish, so the change that the coupling makes is r²SCAN's. Where that change is large, the gap may be up to 0.2 eV too wide. Whether it is direct with the coupling isn't known."], "on_the_method": {"caveats": ["The hybrid's own run with the coupling didn't finish, so the change that the coupling makes is r²SCAN's. Where that change is large, the gap may be up to 0.2 eV too wide."]}}, "run_times": {"this_calculation": ["Our DFT code, r²SCAN DFPT permittivity and Born charges with their ground state (36 atoms, 20 k-points, 80-point k-mesh for the density and further k-points of its own for the field's response): 15 min on 16 vCPUs (AMD EPYC).", "pydefect, image-charge correction: 3 s on 4 vCPUs (Intel Xeon).", "Our DFT code, PBE-based global hybrid single point with band energies (36 atoms, 6 k-points, bands at 8 k-points): 14 min on 32 vCPUs (Intel Xeon).", "Our DFT code, range-separated hybrid single point (36 atoms, 6 k-points): 4.5 min on 32 vCPUs (AMD EPYC).", "Our DFT code, r²SCAN+SOC single point with band energies (36 atoms, 8 k-points, with a search for the band edges over many further k-points): 76 s on 16 vCPUs (AMD EPYC).", "Our DFT code, check of an input that wasn't run, unfinished: 48 s on 32 vCPUs (Intel Xeon).", "Our DFT code, r²SCAN single point (36 atoms, 10 k-points): 27 s on 4 vCPUs (AMD EPYC).", "Our DFT code, r²SCAN single point (36 atoms, 42 k-points): 28 s on 16 vCPUs (AMD EPYC).", "Our DFT code, r²SCAN single point with band energies, 6 runs (36 atoms, 10 k-points): from 14 s (bands at 6 k-points) to 98 s (bands at 50 k-points) on 16 vCPUs, summing to 5.2 min."]}}